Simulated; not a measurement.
{"material": "amorphous Zr₀.₆Hf₀.₄O₁.₂₂N₀.₅₂ on GaN", "family": "amorphous insulators on GaN and silicon carbide", "design": {"channel": "GaN", "host": "Zr", "guest": "Hf", "share": 0.4, "nitrogen": 0.3}, "what": "one periodic stack of amorphous Zr₀.₆Hf₀.₄O₁.₂₂N₀.₅₂ and GaN(0001), with two interfaces", "formula": "Ga120Hf16Zr24H18N144O53", "method": "Quenched from the melt with the learned potential PET-MAD, and partly relaxed in r²SCAN with the channel's inner planes held. The barriers use this stack's line-up, HSE06 edges for the channel, and dielectric-dependent PBE0 edges for the vibrating glass. The channel is two mirrored halves, whose backs are capped with hydrogen and face each other across a gap.", "check_against_measurements": {"summary": "Barriers for holes were compared with 18 photoemission values from three groups, mostly of simple oxides on GaN. A change of insulator within one group's values was 0.63 eV off, against 1.03 eV for predicting no change, but among the metal oxides alone it was hardly better than predicting no change. Barriers for electrons failed the same check (1.6 eV off, no better than no change), and oxynitrides, the interface's own dipole and the other properties are unchecked.", "properties": {"barrier for holes": {"bar": "missed, with an error in a change of 0.63 eV, where 0.5 was allowed and predicting no change gives 1.03", "least_change_taken_as_resolved": "0.65 eV"}}, "failed": {"barrier for electrons": "an error in a change of 1.63 eV, against a bar of 0.50 and 1.60 for predicting no change"}}, "known_limit": "Against 12 measured cases on GaN and SiC, ten of this method's conduction edges were within about 0.8 eV, as often high as low. MgO's was about 3 eV too low, and that of an oxide of Al and Ti 1.5 eV too high. So a change in the barrier for electrons between insulators was no better than predicting none.", "caveats": ["By our own rule, a cell is partly crystallised if its cations' strongest Bragg peak is over half a perfect crystal's. Glassy ones have 0.15 to 0.4 of it, and some lie between.", "The hybrid's gaps of these glasses can miss those of real films by about 2 eV either way. Silica's is 9.9 eV against a measured 8.9 (Afanas'ev and Stesmans, 2000), and MgO's barriers on GaN are 2.3 eV for holes and 0.1 for electrons, against a measured 1.2 and 2.8 (Supardan and colleagues, 2019)."], "against_photoemission": "This very pair wasn't compared. In the check's ZrO₂ on GaN, the insulator's conduction edge over the channel's valence edge is 0.32 eV below one group's measured value, and the barrier for holes is 0.75 eV above one group's measured value. Nitrogen moves the valence edge, and this design may miss by another amount.", "quench_ps": 13.8, "partly_crystallised": false, "strongest_bragg_peak_of_the_cations": 0.383, "barriers_ev": {"electrons": 0.48, "holes": 0.311}, "r2scan_gap_at_one_k_point_ev": 2.426, "largest_force_left_ev_angstrom": 0.076, "structure_from_learned_potential": {"lattice_angstrom": [[9.567, 5.524, 0.0], [-9.567, 5.524, 0.0], [0.0, 0.0, 44.634]], "sites_fractional": [["Ga", 0.0047, 0.5079, 0.6303], ["Ga", 0.1702, 0.8398, 0.6268], ["Ga", 0.003, 0.0039, 0.6274], ["Ga", 0.1695, 0.3388, 0.6306], ["Ga", 0.3365, 0.6732, 0.6304], ["Ga", 0.3369, 0.1749, 0.6275], ["Ga", 0.5036, 0.507, 0.6271], ["Ga", 0.6698, 0.8389, 0.6294], ["Ga", 0.5052, 0.0047, 0.6283], ["Ga", 0.6739, 0.3414, 0.6279], ["Ga", 0.8394, 0.6741, 0.6271], ["Ga", 0.8374, 0.172, 0.628], ["N", 0.1706, 0.6717, 0.6145], ["N", 0.3383, 0.0074, 0.6145], ["N", 0.1706, 0.1738, 0.6142], ["N", 0.335, 0.5054, 0.6151], ["N", 0.5015, 0.837, 0.6143], ["N", 0.5055, 0.3406, 0.614], ["N", 0.6699, 0.6732, 0.614], ["N", 0.8351, 0.0047, 0.6142], ["N", 0.671, 0.172, 0.6142], ["N", 0.8395, 0.5057, 0.6135], ["N", 0.0054, 0.8401, 0.613], ["N", 0.0038, 0.3395, 0.6152], ["Ga", 0.1672, 0.6666, 0.5707], ["Ga", 0.3342, 0.001, 0.5704], ["Ga", 0.1672, 0.168, 0.5705], ["Ga", 0.333, 0.5007, 0.5709], ["Ga", 0.4999, 0.8332, 0.5708], ["Ga", 0.501, 0.3344, 0.5702], ["Ga", 0.6671, 0.6678, 0.5703], ["Ga", 0.8331, 0.0003, 0.5704], ["Ga", 0.6673, 0.1672, 0.5703], ["Ga", 0.8347, 0.5006, 0.5703], ["Ga", 0.0007, 0.8342, 0.5697], ["Ga", 0.0008, 0.3344, 0.571], ["N", 0.0, 0.5, 0.5561], ["N", 0.1667, 0.8333, 0.5561], ["N", 0.0, 0.0, 0.5561], ["N", 0.1667, 0.3333, 0.5561], ["N", 0.3333, 0.6667, 0.5561], ["N", 0.3333, 0.1667, 0.5561], ["N", 0.5, 0.5, 0.5561], ["N", 0.6667, 0.8333, 0.5561], ["N", 0.5, 0.0, 0.5561], ["N", 0.6667, 0.3333, 0.5561], ["N", 0.8333, 0.6667, 0.5561], ["N", 0.8333, 0.1667, 0.5561], ["Ga", 0.0, 0.5, 0.5122], ["Ga", 0.1667, 0.8333, 0.5122], ["Ga", 0.0, 0.0, 0.5122], ["Ga", 0.1667, 0.3333, 0.5122], ["Ga", 0.3333, 0.6667, 0.5122], ["Ga", 0.3333, 0.1667, 0.5122], ["Ga", 0.5, 0.5, 0.5122], ["Ga", 0.6667, 0.8333, 0.5122], ["Ga", 0.5, 0.0, 0.5122], ["Ga", 0.6667, 0.3333, 0.5122], ["Ga", 0.8333, 0.6667, 0.5122], ["Ga", 0.8333, 0.1667, 0.5122], ["N", 0.1667, 0.6667, 0.4979], ["N", 0.3333, 1.0, 0.4979], ["N", 0.1667, 0.1667, 0.4979], ["N", 0.3333, 0.5, 0.4979], ["N", 0.5, 0.8333, 0.4979], ["N", 0.5, 0.3333, 0.4979], ["N", 0.6667, 0.6667, 0.4979], ["N", 0.8333, 1.0, 0.4979], ["N", 0.6667, 0.1667, 0.4979], ["N", 0.8333, 0.5, 0.4979], ["N", 0.0, 0.8333, 0.4979], ["N", 1.0, 0.3333, 0.4979], ["Ga", 0.1667, 0.6667, 0.454], ["Ga", 0.3333, 1.0, 0.454], ["Ga", 0.1667, 0.1667, 0.454], ["Ga", 0.3333, 0.5, 0.454], ["Ga", 0.5, 0.8333, 0.454], ["Ga", 0.5, 0.3333, 0.454], ["Ga", 0.6667, 0.6667, 0.454], ["Ga", 0.8333, 1.0, 0.454], ["Ga", 0.6667, 0.1667, 0.454], ["Ga", 0.8333, 0.5, 0.454], ["Ga", 0.0, 0.8333, 0.454], ["Ga", 1.0, 0.3333, 0.454], ["N", 0.0, 0.5, 0.4397], ["N", 0.1667, 0.8333, 0.4397], ["N", 0.0, 0.0, 0.4397], ["N", 0.1667, 0.3333, 0.4397], ["N", 0.3333, 0.6667, 0.4397], ["N", 0.3333, 0.1667, 0.4397], ["N", 0.5, 0.5, 0.4397], ["N", 0.6667, 0.8333, 0.4397], ["N", 0.5, 0.0, 0.4397], ["N", 0.6667, 0.3333, 0.4397], ["N", 0.8333, 0.6667, 0.4397], ["N", 0.8333, 0.1667, 0.4397], ["Ga", 0.0, 0.5, 0.3959], ["Ga", 0.1667, 0.8333, 0.3959], ["Ga", 0.0, 0.0, 0.3959], ["Ga", 0.1667, 0.3333, 0.3959], ["Ga", 0.3333, 0.6667, 0.3959], ["Ga", 0.3333, 0.1667, 0.3959], ["Ga", 0.5, 0.5, 0.3959], ["Ga", 0.6667, 0.8333, 0.3959], ["Ga", 0.5, 0.0, 0.3959], ["Ga", 0.6667, 0.3333, 0.3959], ["Ga", 0.8333, 0.6667, 0.3959], ["Ga", 0.8333, 0.1667, 0.3959], ["N", 0.1667, 0.6667, 0.3815], ["N", 0.3333, 1.0, 0.3815], ["N", 0.1667, 0.1667, 0.3815], ["N", 0.3333, 0.5, 0.3815], ["N", 0.5, 0.8333, 0.3815], ["N", 0.5, 0.3333, 0.3815], ["N", 0.6667, 0.6667, 0.3815], ["N", 0.8333, 1.0, 0.3815], ["N", 0.6667, 0.1667, 0.3815], ["N", 0.8333, 0.5, 0.3815], ["N", 0.0, 0.8333, 0.3815], ["N", 1.0, 0.3333, 0.3815], ["H", 0.3333, 1.0, 0.3587], ["H", 0.1667, 0.1667, 0.3587], ["H", 0.3333, 0.5, 0.3587], ["H", 0.5, 0.8333, 0.3587], ["H", 0.6667, 0.6667, 0.3587], ["H", 0.6667, 0.1667, 0.3587], ["H", 0.8333, 0.5, 0.3587], ["H", 0.0, 0.8333, 0.3587], ["H", 1.0, 0.3333, 0.3587], ["Ga", 0.9983, 0.4977, 1.0], ["Ga", 0.1669, 0.8324, 0.9989], ["Ga", 0.9958, 0.9888, 0.0033], ["Ga", 0.1653, 0.3283, 0.9976], ["Ga", 0.3309, 0.6617, 0.0008], ["Ga", 0.3355, 0.1656, 0.9995], ["Ga", 0.4982, 0.4976, 0.0004], ["Ga", 0.6656, 0.8331, 0.0003], ["Ga", 0.4988, 0.9991, 0.0007], ["Ga", 0.6671, 0.3336, 0.9985], ["Ga", 0.832, 0.6632, 0.0002], ["Ga", 0.8345, 0.1636, 0.0009], ["N", 0.1653, 0.6646, 0.0136], ["N", 0.3328, 0.999, 0.0145], ["N", 0.1659, 0.1623, 0.0132], ["N", 0.3291, 0.4938, 0.0145], ["N", 0.4971, 0.8309, 0.0143], ["N", 0.5011, 0.3315, 0.0142], ["N", 0.6664, 0.6666, 0.0141], ["N", 0.8311, 0.9963, 0.0154], ["N", 0.6678, 0.1671, 0.0134], ["N", 0.8321, 0.4961, 0.0141], ["N", 0.9998, 0.8259, 0.0158], ["N", 0.0005, 0.3315, 0.0139], ["Ga", 0.1665, 0.6667, 0.0578], ["Ga", 0.3329, 0.9998, 0.0581], ["Ga", 0.1674, 0.1671, 0.0577], ["Ga", 0.3326, 0.4987, 0.058], ["Ga", 0.4996, 0.833, 0.0582], ["Ga", 0.5005, 0.333, 0.058], ["Ga", 0.667, 0.6669, 0.058], ["Ga", 0.8326, 0.9994, 0.0588], ["Ga", 0.6669, 0.1674, 0.0578], ["Ga", 0.8331, 0.4993, 0.058], ["Ga", 0.0002, 0.8317, 0.0588], ["Ga", 0.0008, 0.3335, 0.0578], ["N", 0.0, 0.5, 0.0725], ["N", 0.1667, 0.8333, 0.0725], ["N", 0.0, 0.0, 0.0725], ["N", 0.1667, 0.3333, 0.0725], ["N", 0.3333, 0.6667, 0.0725], ["N", 0.3333, 0.1667, 0.0725], ["N", 0.5, 0.5, 0.0725], ["N", 0.6667, 0.8333, 0.0725], ["N", 0.5, 0.0, 0.0725], ["N", 0.6667, 0.3333, 0.0725], ["N", 0.8333, 0.6667, 0.0725], ["N", 0.8333, 0.1667, 0.0725], ["Ga", 0.0, 0.5, 0.1164], ["Ga", 0.1667, 0.8333, 0.1164], ["Ga", 0.0, 0.0, 0.1164], ["Ga", 0.1667, 0.3333, 0.1164], ["Ga", 0.3333, 0.6667, 0.1164], ["Ga", 0.3333, 0.1667, 0.1164], ["Ga", 0.5, 0.5, 0.1164], ["Ga", 0.6667, 0.8333, 0.1164], ["Ga", 0.5, 0.0, 0.1164], ["Ga", 0.6667, 0.3333, 0.1164], ["Ga", 0.8333, 0.6667, 0.1164], ["Ga", 0.8333, 0.1667, 0.1164], ["N", 0.1667, 0.6667, 0.1307], ["N", 0.3333, 1.0, 0.1307], ["N", 0.1667, 0.1667, 0.1307], ["N", 0.3333, 0.5, 0.1307], ["N", 0.5, 0.8333, 0.1307], ["N", 0.5, 0.3333, 0.1307], ["N", 0.6667, 0.6667, 0.1307], ["N", 0.8333, 1.0, 0.1307], ["N", 0.6667, 0.1667, 0.1307], ["N", 0.8333, 0.5, 0.1307], ["N", 0.0, 0.8333, 0.1307], ["N", 1.0, 0.3333, 0.1307], ["Ga", 0.1667, 0.6667, 0.1746], ["Ga", 0.3333, 1.0, 0.1746], ["Ga", 0.1667, 0.1667, 0.1746], ["Ga", 0.3333, 0.5, 0.1746], ["Ga", 0.5, 0.8333, 0.1746], ["Ga", 0.5, 0.3333, 0.1746], ["Ga", 0.6667, 0.6667, 0.1746], ["Ga", 0.8333, 1.0, 0.1746], ["Ga", 0.6667, 0.1667, 0.1746], ["Ga", 0.8333, 0.5, 0.1746], ["Ga", 0.0, 0.8333, 0.1746], ["Ga", 1.0, 0.3333, 0.1746], ["N", 0.0, 0.5, 0.1889], ["N", 0.1667, 0.8333, 0.1889], ["N", 0.0, 0.0, 0.1889], ["N", 0.1667, 0.3333, 0.1889], ["N", 0.3333, 0.6667, 0.1889], ["N", 0.3333, 0.1667, 0.1889], ["N", 0.5, 0.5, 0.1889], ["N", 0.6667, 0.8333, 0.1889], ["N", 0.5, 0.0, 0.1889], ["N", 0.6667, 0.3333, 0.1889], ["N", 0.8333, 0.6667, 0.1889], ["N", 0.8333, 0.1667, 0.1889], ["Ga", 0.0, 0.5, 0.2328], ["Ga", 0.1667, 0.8333, 0.2328], ["Ga", 0.0, 0.0, 0.2328], ["Ga", 0.1667, 0.3333, 0.2328], ["Ga", 0.3333, 0.6667, 0.2328], ["Ga", 0.3333, 0.1667, 0.2328], ["Ga", 0.5, 0.5, 0.2328], ["Ga", 0.6667, 0.8333, 0.2328], ["Ga", 0.5, 0.0, 0.2328], ["Ga", 0.6667, 0.3333, 0.2328], ["Ga", 0.8333, 0.6667, 0.2328], ["Ga", 0.8333, 0.1667, 0.2328], ["N", 0.1667, 0.6667, 0.2471], ["N", 0.3333, 1.0, 0.2471], ["N", 0.1667, 0.1667, 0.2471], ["N", 0.3333, 0.5, 0.2471], ["N", 0.5, 0.8333, 0.2471], ["N", 0.5, 0.3333, 0.2471], ["N", 0.6667, 0.6667, 0.2471], ["N", 0.8333, 1.0, 0.2471], ["N", 0.6667, 0.1667, 0.2471], ["N", 0.8333, 0.5, 0.2471], ["N", 0.0, 0.8333, 0.2471], ["N", 1.0, 0.3333, 0.2471], ["H", 0.3333, 1.0, 0.2699], ["H", 0.1667, 0.1667, 0.2699], ["H", 0.3333, 0.5, 0.2699], ["H", 0.5, 0.8333, 0.2699], ["H", 0.6667, 0.6667, 0.2699], ["H", 0.6667, 0.1667, 0.2699], ["H", 0.8333, 0.5, 0.2699], ["H", 0.0, 0.8333, 0.2699], ["H", 1.0, 0.3333, 0.2699], ["Zr", 0.967, 0.9507, 0.8186], ["O", 0.5643, 0.55, 0.8435], ["O", 0.5796, 0.8273, 0.9018], ["N", 0.3362, 0.6783, 0.674], ["Hf", 0.5895, 0.5007, 0.7587], ["Zr", 0.146, 0.5121, 0.8155], ["O", 0.1286, 0.0784, 0.79], ["O", 0.502, 0.0102, 0.9587], ["Zr", 0.5145, 0.6529, 0.8071], ["N", 0.1717, 0.3372, 0.6737], ["N", 0.8508, 0.0523, 0.9049], ["O", 0.7434, 0.8648, 0.827], ["O", 0.1875, 0.6687, 0.848], ["N", 0.0069, 0.8362, 0.7315], ["Hf", 0.1758, 0.1222, 0.8725], ["O", 0.4915, 0.9892, 0.9038], ["O", 0.8468, 0.0287, 0.7257], ["O", 0.8469, 0.5241, 0.7191], ["N", 0.1774, 0.1795, 0.7242], ["Zr", 0.6675, 0.016, 0.9311], ["O", 0.3256, 0.6391, 0.9586], ["O", 0.2221, 0.8327, 0.896], ["N", 0.1843, 0.6988, 0.7271], ["O", 0.8234, 0.7713, 0.8767], ["O", 0.3176, 0.2051, 0.8369], ["O", 0.5596, 0.8345, 0.784], ["N", 0.6719, 0.6641, 0.724], ["Hf", 0.693, 0.5329, 0.6914], ["N", 0.6837, 0.3494, 0.6709], ["Hf", 0.0086, 0.7092, 0.6956], ["Zr", 0.1552, 0.4764, 0.934], ["O", 0.0991, 0.0162, 0.912], ["O", 0.6782, 0.1949, 0.7219], ["N", 0.1188, 0.9256, 0.8435], ["Zr", 0.339, 0.0012, 0.9323], ["O", 0.3061, 0.6505, 0.7893], ["O", 0.9918, 0.3283, 0.723], ["Hf", 0.9998, 0.1129, 0.9377], ["O", 0.6495, 0.3063, 0.8409], ["N", 0.927, 0.624, 0.9016], ["O", 0.9982, 0.3915, 0.9029], ["O", 0.6743, 0.3544, 0.9554], ["O", 0.4184, 0.9925, 0.849], ["Zr", 0.5176, 0.685, 0.698], ["Hf", 0.3877, 0.505, 0.871], ["Hf", 0.3285, 0.3361, 0.6991], ["O", 0.5423, 0.5408, 0.9017], ["N", 0.0162, 0.5159, 0.6736], ["Hf", 0.2747, 0.2911, 0.8001], ["O", 0.5118, 0.5161, 0.6708], ["O", 0.5054, 0.8464, 0.7231], ["O", 0.1065, 0.3272, 0.7869], ["N", 0.4986, 0.5001, 0.9585], ["O", 0.8422, 0.1778, 0.6726], ["O", 0.4589, 0.7169, 0.8486], ["Zr", 0.3834, 0.8157, 0.8754], ["O", 0.0052, 0.0151, 0.6679], ["Zr", 0.3811, 0.8277, 0.7652], ["Zr", 0.1758, 0.5204, 0.7009], ["Zr", 0.5082, 0.1806, 0.6928], ["N", 0.7767, 0.2132, 0.785], ["Zr", 0.9958, 0.8007, 0.9342], ["O", 0.9328, 0.795, 0.7868], ["O", 0.7366, 0.2187, 0.9051], ["O", 0.862, 0.0116, 0.7819], ["N", 0.387, 0.1857, 0.7791], ["O", 0.0001, 0.5365, 0.7895], ["O", 0.2503, 0.3195, 0.8887], ["N", 0.511, 0.0167, 0.6715], ["N", 0.8521, 0.6792, 0.6686], ["Zr", 0.0457, 0.7168, 0.7657], ["Hf", 0.0173, 0.1513, 0.6952], ["O", 0.8674, 0.582, 0.8395], ["Zr", 0.6889, 0.0143, 0.8077], ["Hf", 0.8303, 0.8339, 0.7511], ["Zr", 0.5662, 0.1878, 0.7634], ["O", 0.3662, 0.1768, 0.9571], ["O", 0.9975, 0.4887, 0.9571], ["Hf", 0.847, 0.3599, 0.6967], ["O", 0.2751, 0.4411, 0.8319], ["N", 0.2245, 0.8735, 0.7812], ["Hf", 0.5734, 0.1728, 0.8755], ["O", 0.3247, 0.6022, 0.9017], ["O", 0.4067, 0.1706, 0.899], ["Zr", 0.4996, 0.659, 0.936], ["N", 0.1718, 0.8519, 0.9567], ["O", 0.639, 0.8383, 0.9583], ["N", 0.9984, 0.1049, 0.8519], ["N", 0.7091, 0.0737, 0.8527], ["Zr", 0.0552, 0.7303, 0.8644], ["O", 0.5204, 0.3565, 0.7213], ["O", 0.4999, 0.0191, 0.7909], ["Zr", 0.9358, 0.2084, 0.763], ["Zr", 0.7421, 0.8984, 0.8722], ["Zr", 0.6773, 0.0063, 0.6965], ["Hf", 0.3099, 0.0278, 0.8161], ["Zr", 0.9027, 0.2177, 0.8712], ["O", 0.1779, 0.8423, 0.6696], ["Zr", 0.2237, 0.0452, 0.7487], ["O", 0.9566, 0.3715, 0.8373], ["O", 0.6833, 0.6827, 0.7813], ["O", 0.962, 0.9513, 0.9622], ["Zr", 0.3357, 0.8512, 0.6956], ["O", 0.3621, 0.2055, 0.6697], ["O", 0.8476, 0.6592, 0.9593], ["Hf", 0.721, 0.5634, 0.8702], ["O", 0.6852, 0.4017, 0.7774], ["O", 0.6611, 0.3931, 0.8978], ["N", 0.658, 0.8502, 0.6718], ["N", 0.1408, 0.3101, 0.9544], ["Hf", 0.8454, 0.4327, 0.9235], ["N", 0.426, 0.4709, 0.7814], ["O", 0.8342, 0.1337, 0.9595], ["Hf", 0.8103, 0.399, 0.8128], ["N", 0.391, 0.0315, 0.7286], ["O", 0.3474, 0.5104, 0.7195], ["Zr", 0.5092, 0.356, 0.9326]]}, "structure_after_r2scan": {"lattice_angstrom": [[9.567, 5.524, 0.0], [-9.567, 5.524, 0.0], [0.0, 0.0, 44.634]], "sites_fractional": [["Ga", 0.0039, 0.5056, 0.6308], ["Ga", 0.1692, 0.8379, 0.627], ["Ga", 0.0023, 0.0021, 0.6274], ["Ga", 0.1684, 0.3361, 0.6311], ["Ga", 0.3353, 0.6709, 0.6307], ["Ga", 0.336, 0.1731, 0.6276], ["Ga", 0.5028, 0.5049, 0.6273], ["Ga", 0.6685, 0.8371, 0.6297], ["Ga", 0.5039, 0.0027, 0.6284], ["Ga", 0.6733, 0.3393, 0.6283], ["Ga", 0.8381, 0.6718, 0.6274], ["Ga", 0.8368, 0.1701, 0.6283], ["N", 0.1697, 0.6702, 0.6146], ["N", 0.337, 0.0057, 0.6145], ["N", 0.1698, 0.1719, 0.6142], ["N", 0.3343, 0.5032, 0.6153], ["N", 0.5005, 0.835, 0.6142], ["N", 0.5049, 0.3388, 0.614], ["N", 0.6692, 0.6715, 0.6141], ["N", 0.8345, 0.0032, 0.6142], ["N", 0.6705, 0.1702, 0.6143], ["N", 0.8389, 0.5039, 0.6136], ["N", 0.0044, 0.8381, 0.6131], ["N", 0.0031, 0.3375, 0.6153], ["Ga", 0.167, 0.6663, 0.5709], ["Ga", 0.334, 0.0008, 0.5704], ["Ga", 0.1671, 0.168, 0.5706], ["Ga", 0.3328, 0.5004, 0.5711], ["Ga", 0.4997, 0.833, 0.5708], ["Ga", 0.5011, 0.3343, 0.5703], ["Ga", 0.6671, 0.6677, 0.5704], ["Ga", 0.8329, 0.0002, 0.5705], ["Ga", 0.6673, 0.1671, 0.5705], ["Ga", 0.8346, 0.5004, 0.5705], ["Ga", 0.0006, 0.8339, 0.5699], ["Ga", 0.0008, 0.3343, 0.5712], ["N", 0.0, 0.5, 0.5561], ["N", 0.1667, 0.8333, 0.5561], ["N", 0.0, 0.0, 0.5561], ["N", 0.1667, 0.3333, 0.5561], ["N", 0.3333, 0.6667, 0.5561], ["N", 0.3333, 0.1667, 0.5561], ["N", 0.5, 0.5, 0.5561], ["N", 0.6667, 0.8333, 0.5561], ["N", 0.5, 0.0, 0.5561], ["N", 0.6667, 0.3333, 0.5561], ["N", 0.8333, 0.6667, 0.5561], ["N", 0.8333, 0.1667, 0.5561], ["Ga", 0.0, 0.5, 0.5122], ["Ga", 0.1667, 0.8333, 0.5122], ["Ga", 0.0, 0.0, 0.5122], ["Ga", 0.1667, 0.3333, 0.5122], ["Ga", 0.3333, 0.6667, 0.5122], ["Ga", 0.3333, 0.1667, 0.5122], ["Ga", 0.5, 0.5, 0.5122], ["Ga", 0.6667, 0.8333, 0.5122], ["Ga", 0.5, 0.0, 0.5122], ["Ga", 0.6667, 0.3333, 0.5122], ["Ga", 0.8333, 0.6667, 0.5122], ["Ga", 0.8333, 0.1667, 0.5122], ["N", 0.1667, 0.6667, 0.4979], ["N", 0.3333, 1.0, 0.4979], ["N", 0.1667, 0.1667, 0.4979], ["N", 0.3333, 0.5, 0.4979], ["N", 0.5, 0.8333, 0.4979], ["N", 0.5, 0.3333, 0.4979], ["N", 0.6667, 0.6667, 0.4979], ["N", 0.8333, 1.0, 0.4979], ["N", 0.6667, 0.1667, 0.4979], ["N", 0.8333, 0.5, 0.4979], ["N", 0.0, 0.8333, 0.4979], ["N", 1.0, 0.3333, 0.4979], ["Ga", 0.1667, 0.6667, 0.454], ["Ga", 0.3333, 1.0, 0.454], ["Ga", 0.1667, 0.1667, 0.454], ["Ga", 0.3333, 0.5, 0.454], ["Ga", 0.5, 0.8333, 0.454], ["Ga", 0.5, 0.3333, 0.454], ["Ga", 0.6667, 0.6667, 0.454], ["Ga", 0.8333, 1.0, 0.454], ["Ga", 0.6667, 0.1667, 0.454], ["Ga", 0.8333, 0.5, 0.454], ["Ga", 0.0, 0.8333, 0.454], ["Ga", 1.0, 0.3333, 0.454], ["N", 0.0, 0.5, 0.4397], ["N", 0.1667, 0.8333, 0.4397], ["N", 0.0, 0.0, 0.4397], ["N", 0.1667, 0.3333, 0.4397], ["N", 0.3333, 0.6667, 0.4397], ["N", 0.3333, 0.1667, 0.4397], ["N", 0.5, 0.5, 0.4397], ["N", 0.6667, 0.8333, 0.4397], ["N", 0.5, 0.0, 0.4397], ["N", 0.6667, 0.3333, 0.4397], ["N", 0.8333, 0.6667, 0.4397], ["N", 0.8333, 0.1667, 0.4397], ["Ga", 0.0, 0.5, 0.3959], ["Ga", 0.1667, 0.8333, 0.3959], ["Ga", 0.0, 0.0, 0.3959], ["Ga", 0.1667, 0.3333, 0.3959], ["Ga", 0.3333, 0.6667, 0.3959], ["Ga", 0.3333, 0.1667, 0.3959], ["Ga", 0.5, 0.5, 0.3959], ["Ga", 0.6667, 0.8333, 0.3959], ["Ga", 0.5, 0.0, 0.3959], ["Ga", 0.6667, 0.3333, 0.3959], ["Ga", 0.8333, 0.6667, 0.3959], ["Ga", 0.8333, 0.1667, 0.3959], ["N", 0.1667, 0.6667, 0.3815], ["N", 0.3333, 1.0, 0.3815], ["N", 0.1667, 0.1667, 0.3815], ["N", 0.3333, 0.5, 0.3815], ["N", 0.5, 0.8333, 0.3815], ["N", 0.5, 0.3333, 0.3815], ["N", 0.6667, 0.6667, 0.3815], ["N", 0.8333, 1.0, 0.3815], ["N", 0.6667, 0.1667, 0.3815], ["N", 0.8333, 0.5, 0.3815], ["N", 0.0, 0.8333, 0.3815], ["N", 1.0, 0.3333, 0.3815], ["H", 0.3333, 1.0, 0.3587], ["H", 0.1667, 0.1667, 0.3587], ["H", 0.3333, 0.5, 0.3587], ["H", 0.5, 0.8333, 0.3587], ["H", 0.6667, 0.6667, 0.3587], ["H", 0.6667, 0.1667, 0.3587], ["H", 0.8333, 0.5, 0.3587], ["H", 0.0, 0.8333, 0.3587], ["H", 1.0, 0.3333, 0.3587], ["Ga", 0.9956, 0.4958, 0.9997], ["Ga", 0.1635, 0.8307, 0.9984], ["Ga", 0.9937, 0.9884, 0.0032], ["Ga", 0.1633, 0.327, 0.9977], ["Ga", 0.3289, 0.6602, 0.0008], ["Ga", 0.3336, 0.1635, 0.9994], ["Ga", 0.4961, 0.4954, 0.0005], ["Ga", 0.6633, 0.831, 0.0005], ["Ga", 0.4961, 0.9971, 0.0005], ["Ga", 0.6653, 0.3326, 0.9985], ["Ga", 0.8298, 0.6634, 0.0004], ["Ga", 0.832, 0.1618, 0.0005], ["N", 0.1629, 0.6629, 0.0135], ["N", 0.3305, 0.997, 0.0144], ["N", 0.1647, 0.1611, 0.0133], ["N", 0.3273, 0.4926, 0.0147], ["N", 0.495, 0.8295, 0.0144], ["N", 0.4994, 0.3294, 0.0143], ["N", 0.6638, 0.665, 0.0144], ["N", 0.8289, 0.9952, 0.0156], ["N", 0.6656, 0.1657, 0.0133], ["N", 0.8304, 0.4958, 0.014], ["N", 0.998, 0.8257, 0.0158], ["N", 0.9979, 0.3299, 0.0139], ["Ga", 0.1661, 0.6666, 0.0576], ["Ga", 0.3326, 0.9996, 0.0579], ["Ga", 0.1673, 0.167, 0.0576], ["Ga", 0.3322, 0.4986, 0.058], ["Ga", 0.4993, 0.8329, 0.0582], ["Ga", 0.5002, 0.3327, 0.0579], ["Ga", 0.6666, 0.6668, 0.0581], ["Ga", 0.8323, 0.9993, 0.0588], ["Ga", 0.6667, 0.1672, 0.0576], ["Ga", 0.8329, 0.4993, 0.0578], ["Ga", 0.0002, 0.8319, 0.0587], ["Ga", 0.0004, 0.3332, 0.0577], ["N", 0.0, 0.5, 0.0725], ["N", 0.1667, 0.8333, 0.0725], ["N", 0.0, 0.0, 0.0725], ["N", 0.1667, 0.3333, 0.0725], ["N", 0.3333, 0.6667, 0.0725], ["N", 0.3333, 0.1667, 0.0725], ["N", 0.5, 0.5, 0.0725], ["N", 0.6667, 0.8333, 0.0725], ["N", 0.5, 0.0, 0.0725], ["N", 0.6667, 0.3333, 0.0725], ["N", 0.8333, 0.6667, 0.0725], ["N", 0.8333, 0.1667, 0.0725], ["Ga", 0.0, 0.5, 0.1164], ["Ga", 0.1667, 0.8333, 0.1164], ["Ga", 0.0, 0.0, 0.1164], ["Ga", 0.1667, 0.3333, 0.1164], ["Ga", 0.3333, 0.6667, 0.1164], ["Ga", 0.3333, 0.1667, 0.1164], ["Ga", 0.5, 0.5, 0.1164], ["Ga", 0.6667, 0.8333, 0.1164], ["Ga", 0.5, 0.0, 0.1164], ["Ga", 0.6667, 0.3333, 0.1164], ["Ga", 0.8333, 0.6667, 0.1164], ["Ga", 0.8333, 0.1667, 0.1164], ["N", 0.1667, 0.6667, 0.1307], ["N", 0.3333, 1.0, 0.1307], ["N", 0.1667, 0.1667, 0.1307], ["N", 0.3333, 0.5, 0.1307], ["N", 0.5, 0.8333, 0.1307], ["N", 0.5, 0.3333, 0.1307], ["N", 0.6667, 0.6667, 0.1307], ["N", 0.8333, 1.0, 0.1307], ["N", 0.6667, 0.1667, 0.1307], ["N", 0.8333, 0.5, 0.1307], ["N", 0.0, 0.8333, 0.1307], ["N", 1.0, 0.3333, 0.1307], ["Ga", 0.1667, 0.6667, 0.1746], ["Ga", 0.3333, 1.0, 0.1746], ["Ga", 0.1667, 0.1667, 0.1746], ["Ga", 0.3333, 0.5, 0.1746], ["Ga", 0.5, 0.8333, 0.1746], ["Ga", 0.5, 0.3333, 0.1746], ["Ga", 0.6667, 0.6667, 0.1746], ["Ga", 0.8333, 1.0, 0.1746], ["Ga", 0.6667, 0.1667, 0.1746], ["Ga", 0.8333, 0.5, 0.1746], ["Ga", 0.0, 0.8333, 0.1746], ["Ga", 1.0, 0.3333, 0.1746], ["N", 0.0, 0.5, 0.1889], ["N", 0.1667, 0.8333, 0.1889], ["N", 0.0, 0.0, 0.1889], ["N", 0.1667, 0.3333, 0.1889], ["N", 0.3333, 0.6667, 0.1889], ["N", 0.3333, 0.1667, 0.1889], ["N", 0.5, 0.5, 0.1889], ["N", 0.6667, 0.8333, 0.1889], ["N", 0.5, 0.0, 0.1889], ["N", 0.6667, 0.3333, 0.1889], ["N", 0.8333, 0.6667, 0.1889], ["N", 0.8333, 0.1667, 0.1889], ["Ga", 0.0, 0.5, 0.2328], ["Ga", 0.1667, 0.8333, 0.2328], ["Ga", 0.0, 0.0, 0.2328], ["Ga", 0.1667, 0.3333, 0.2328], ["Ga", 0.3333, 0.6667, 0.2328], ["Ga", 0.3333, 0.1667, 0.2328], ["Ga", 0.5, 0.5, 0.2328], ["Ga", 0.6667, 0.8333, 0.2328], ["Ga", 0.5, 0.0, 0.2328], ["Ga", 0.6667, 0.3333, 0.2328], ["Ga", 0.8333, 0.6667, 0.2328], ["Ga", 0.8333, 0.1667, 0.2328], ["N", 0.1667, 0.6667, 0.2471], ["N", 0.3333, 1.0, 0.2471], ["N", 0.1667, 0.1667, 0.2471], ["N", 0.3333, 0.5, 0.2471], ["N", 0.5, 0.8333, 0.2471], ["N", 0.5, 0.3333, 0.2471], ["N", 0.6667, 0.6667, 0.2471], ["N", 0.8333, 1.0, 0.2471], ["N", 0.6667, 0.1667, 0.2471], ["N", 0.8333, 0.5, 0.2471], ["N", 0.0, 0.8333, 0.2471], ["N", 1.0, 0.3333, 0.2471], ["H", 0.3333, 1.0, 0.2699], ["H", 0.1667, 0.1667, 0.2699], ["H", 0.3333, 0.5, 0.2699], ["H", 0.5, 0.8333, 0.2699], ["H", 0.6667, 0.6667, 0.2699], ["H", 0.6667, 0.1667, 0.2699], ["H", 0.8333, 0.5, 0.2699], ["H", 0.0, 0.8333, 0.2699], ["H", 1.0, 0.3333, 0.2699], ["Zr", 0.959, 0.9382, 0.819], ["O", 0.557, 0.5376, 0.8439], ["O", 0.5736, 0.8167, 0.9024], ["N", 0.3335, 0.6729, 0.6741], ["Hf", 0.5831, 0.4887, 0.7593], ["Zr", 0.1379, 0.4978, 0.8149], ["O", 0.1244, 0.0642, 0.7906], ["O", 0.4946, 0.002, 0.9588], ["Zr", 0.5042, 0.6389, 0.8074], ["N", 0.1681, 0.3311, 0.6741], ["N", 0.842, 0.0398, 0.9051], ["O", 0.7378, 0.8549, 0.8271], ["O", 0.1798, 0.6536, 0.8483], ["N", 0.0027, 0.8287, 0.7321], ["Hf", 0.1703, 0.1103, 0.8725], ["O", 0.4821, 0.9754, 0.9038], ["O", 0.843, 0.0243, 0.7257], ["O", 0.8451, 0.52, 0.7191], ["N", 0.1737, 0.1742, 0.7245], ["Zr", 0.66, 0.0062, 0.9307], ["O", 0.3201, 0.6315, 0.959], ["O", 0.213, 0.8197, 0.8961], ["N", 0.1859, 0.6953, 0.7272], ["O", 0.8146, 0.759, 0.8776], ["O", 0.3109, 0.1935, 0.837], ["O", 0.5532, 0.8215, 0.7836], ["N", 0.6661, 0.6558, 0.7245], ["Hf", 0.6894, 0.5277, 0.6917], ["N", 0.6819, 0.3449, 0.6713], ["Hf", 0.0052, 0.705, 0.6955], ["Zr", 0.1481, 0.47, 0.934], ["O", 0.0934, 0.0099, 0.9124], ["O", 0.6746, 0.1891, 0.7218], ["N", 0.1113, 0.9143, 0.8443], ["Zr", 0.3315, 0.9909, 0.9319], ["O", 0.299, 0.6405, 0.7896], ["O", 0.9884, 0.3238, 0.7235], ["Hf", 0.995, 0.1096, 0.9373], ["O", 0.6421, 0.2925, 0.8408], ["N", 0.9185, 0.6104, 0.902], ["O", 0.9891, 0.3748, 0.9037], ["O", 0.6703, 0.3499, 0.9557], ["O", 0.4085, 0.9784, 0.8488], ["Zr", 0.5158, 0.6809, 0.6982], ["Hf", 0.381, 0.4946, 0.8712], ["Hf", 0.325, 0.3306, 0.6995], ["O", 0.5326, 0.5278, 0.9021], ["N", 0.0137, 0.5116, 0.6739], ["Hf", 0.268, 0.2791, 0.8002], ["O", 0.511, 0.513, 0.6708], ["O", 0.5037, 0.8421, 0.7229], ["O", 0.0988, 0.3131, 0.7876], ["N", 0.4939, 0.4918, 0.9588], ["O", 0.8399, 0.1734, 0.6724], ["O", 0.4552, 0.707, 0.8492], ["Zr", 0.3741, 0.8025, 0.8752], ["O", 0.003, 0.0098, 0.6679], ["Zr", 0.3758, 0.8162, 0.7651], ["Zr", 0.1741, 0.5164, 0.7013], ["Zr", 0.5048, 0.176, 0.6928], ["N", 0.7705, 0.2011, 0.7853], ["Zr", 0.9868, 0.7934, 0.9334], ["O", 0.9253, 0.7819, 0.787], ["O", 0.7256, 0.2049, 0.9051], ["O", 0.8561, 0.0006, 0.7818], ["N", 0.3808, 0.175, 0.7789], ["O", 0.9924, 0.5246, 0.7895], ["O", 0.2402, 0.3086, 0.8883], ["N", 0.5078, 0.0124, 0.6714], ["N", 0.8484, 0.6745, 0.6689], ["Zr", 0.0393, 0.7067, 0.766], ["Hf", 0.0132, 0.1439, 0.6953], ["O", 0.859, 0.5691, 0.8399], ["Zr", 0.6809, 0.0015, 0.8078], ["Hf", 0.8231, 0.8227, 0.7516], ["Zr", 0.56, 0.1758, 0.7635], ["O", 0.3629, 0.1694, 0.9573], ["O", 0.9898, 0.4817, 0.9572], ["Hf", 0.8452, 0.3556, 0.6971], ["O", 0.275, 0.4359, 0.8313], ["N", 0.2183, 0.8619, 0.7812], ["Hf", 0.5643, 0.1582, 0.8748], ["O", 0.3178, 0.5923, 0.9019], ["O", 0.3968, 0.1568, 0.8986], ["Zr", 0.4933, 0.6501, 0.9362], ["N", 0.1626, 0.8442, 0.9564], ["O", 0.6312, 0.8288, 0.9588], ["N", 0.9904, 0.0918, 0.8524], ["N", 0.6993, 0.0601, 0.8531], ["Zr", 0.0479, 0.7158, 0.8644], ["O", 0.5166, 0.3506, 0.7209], ["O", 0.4937, 0.0075, 0.7909], ["Zr", 0.9286, 0.1975, 0.7629], ["Zr", 0.7338, 0.8858, 0.8724], ["Zr", 0.6747, 0.0022, 0.6965], ["Hf", 0.3013, 0.0156, 0.8158], ["Zr", 0.8952, 0.2043, 0.8709], ["O", 0.1747, 0.8368, 0.6697], ["Zr", 0.217, 0.0357, 0.7484], ["O", 0.9496, 0.36, 0.8376], ["O", 0.6754, 0.6684, 0.7818], ["O", 0.9589, 0.9526, 0.9625], ["Zr", 0.3336, 0.8467, 0.6953], ["O", 0.3597, 0.2014, 0.6696], ["O", 0.8407, 0.6643, 0.9597], ["Hf", 0.7135, 0.5518, 0.8705], ["O", 0.6779, 0.3883, 0.7777], ["O", 0.6528, 0.3808, 0.8978], ["N", 0.6557, 0.8457, 0.6719], ["N", 0.1374, 0.3066, 0.955], ["Hf", 0.8364, 0.4177, 0.923], ["N", 0.4187, 0.4586, 0.7815], ["O", 0.8276, 0.1278, 0.9594], ["Hf", 0.8036, 0.3873, 0.8129], ["N", 0.3876, 0.0255, 0.7285], ["O", 0.3448, 0.5051, 0.7195], ["Zr", 0.503, 0.3478, 0.9325]]}, "definitions": "The barrier for holes is the channel's valence edge less the insulator's, and that for electrons is the insulator's conduction edge less the channel's. By our own rule, the glass's valence edge passes over one filled level for every 20 anions, which in oxides usually puts it 0.2 to 0.7 eV under the highest, and with nitrogen can put it further. Its conduction edge passes over up to as many empty levels that are spread over fewer than ten atoms.", "run_times": ["r²SCAN and HSE06 on the channel's crystal (4 atoms): 11 s on 16 vCPUs (Intel Xeon).", "melt, quench and vibrations of the glass with PET-MAD, 6 runs (104 atoms): 1,977 to 2,547 s each on 4 vCPUs (AMD EPYC).", "r²SCAN relaxation of the glass in the DFT code, 6 runs (104 atoms): 116 to 1,051 s each on 16 vCPUs (AMD EPYC, Intel Xeon).", "levels of the glass in the DFT code, once with HSE06 and twice with dielectric-dependent PBE0, 6 runs (104 atoms): 361 to 613 s each on 16 vCPUs (AMD EPYC, Intel Xeon).", "melt and quench of the insulator on the channel with PET-MAD, 10 runs (285 atoms): 1,681 to 1,999 s each on 16 vCPUs (AMD EPYC).", "r²SCAN relaxation of the stack in the DFT code, 10 runs (375 atoms): 446 to 1,885 s each on 16 vCPUs (AMD EPYC, Intel Xeon)."]}